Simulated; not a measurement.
{"material": "P3₂21 SiO₂(10-10) on Fm-3m Ir(111)", "what": "A dielectric film's permittivity, and the inverse capacitance of its ideal interface, calculated in r²SCAN+rVV10", "check_against_measurements": "The interface capacitance from this method failed its check against measurements, so it is only an ideal, abrupt interface's and shouldn't be taken for a real device's. On six measured capacitors it did worse than guessing, being about 60 m²/F too low for two of amorphous Al₂O₃, for which sapphire stood in, and from 7 too low to 9 too high for the others. The permittivities were far better than guessing, but also missed the bars that were set beforehand: the static one through a few crystals with soft modes, and the electronic one narrowly.", "cell": {"method": "Both lattices are from r²SCAN+rVV10 in VASP, and the electrode is strained to fit the film. This is the pair's smallest fit, whose faces needn't be those that would grow. The learned potential PET-MAD, with D3's dispersion, relaxed 32 placings and chose the endings and how the two lie. r²SCAN+rVV10 in our DFT code then relaxed the stack to 0.01 eV/Å, within any symmetry that it nearly had, and with the electrode's last 3 Å held where that potential left it. The DFT runs have no spin. It wasn't searched for unstable modes, and nothing tests whether the two would react.", "film": {"bulk_lattice_lengths_A": [4.874, 4.874, 5.383], "atoms": 45, "thickness_between_outer_atoms_A": 19.8, "plane_at_the_interface_before_relaxing": "1 O"}, "electrode": {"bulk_lattice_lengths_A": [3.833, 3.833, 3.833], "atoms": 20, "thickness_between_outer_atoms_A": 8.7, "plane_at_the_interface_before_relaxing": "4 Ir", "strain_in_the_plane": "+3.8% and −0.7%"}, "shortest_distance_across": "1.99 Å, from the electrode's Ir to the film's O"}, "definitions": "The permittivity is along the film's normal. For a film of thickness t, 1/C per area is t/(ε ε₀) plus this one interface's inverse capacitance, and a capacitor's other interface adds its own. t counts from where the film would begin if all its atoms had the density of its middle, and each Å by which that plane is moved into the film adds 11.29/ε m²/F. A negative value only means that the film acts thinner than t. The added oxide thickness is the same quantity in Å of SiO₂. The electrode's imperfect screening is included. A small part of that, the Fermi level's rise within its bands, was worked out from its levels outside the program. Here t counts from 1.09 Å above the electrode's highest atom. Our DFT code's own output counts t from the input's dielectric_boundary, midway between the two sides, and lacks that small part, so it prints another value.", "with_relaxed_ions": {"method": "r²SCAN+rVV10, on 6×5 k-points with 0.15 eV of Gaussian smearing. A charged sheet over the film draws in 3×10¹² electrons per cm², and the values come from a straight line through the potential's change in the film. The ions relax in its field, at 0 K, with the film free along its normal and in shear but clamped in its plane. Constant forces cancel those that the first relaxation left.", "program": "Our DFT code (PAW, 500 eV)", "known_error": "The permittivity was a median of 4% from measurements at room temperature, on 39 crystals, but four of the five measured above 30 came out 18 to 110% too high. The inverse capacitance failed its check, and in trials on about 40 stacks a thicker film, a tighter relaxation or an electrode's finer k-mesh moved it by up to 0.8 m²/F, but for one that then fell into another structure.", "warnings": ["Some of these results are doubtful; see the notes after them."], "errors_from_the_lines_bend_and_any_leak_alone": {"permittivity": 0.09, "inverse_capacitance_m2_per_F": 0.5}, "static_permittivity": 4.6, "inverse_interface_capacitance_m2_per_F": -2.0, "added_oxide_thickness_A": -0.7, "notes_on_the_results": {"warnings": ["The gate stack's results may be inaccurate because the permittivity varies by 1.9% near the middle of the film. Use a thicker film of one material."]}}, "with_frozen_ions": {"method": "r²SCAN+rVV10, on 6×5 k-points with 0.15 eV of Gaussian smearing. A charged sheet over the film draws in 3×10¹² electrons per cm², and the values come from a straight line through the potential's change in the film. The ions are frozen.", "program": "Our DFT code (PAW, 500 eV)", "known_error": "The permittivity was 5% too high on average, against 36 measured crystals. This inverse capacitance wasn't compared with measurements. A k-mesh twice as fine moved it by up to 0.3 m²/F on ten electrodes. VASP repeated it within 0.5 on five of the six stacks that had a value in both codes.", "errors_from_the_lines_bend_and_any_leak_alone": {"permittivity": 0.006, "inverse_capacitance_m2_per_F": 0.1}, "electronic_permittivity": 2.43, "inverse_interface_capacitance_m2_per_F": -3.3, "added_oxide_thickness_A": -1.1}, "bulk_crystal": {"method": "The dielectric response of the film's bulk crystal in r²SCAN+rVV10, along the film's normal, at 0 K and in a fixed cell", "program": "our DFT code", "known_error": "Against measurements, the electronic value was 5% too high on average (41 crystals). The static one was a median of 5% off (43), but up to 60% too high where a mode is soft, and over three times too high in rutile.", "pressure_at_this_lattice_GPa": -0.2, "static_permittivity": 4.51, "electronic_permittivity": 2.43}, "structure": {"about": "As relaxed above. The first 45 atoms are the film's.", "cell_in_the_plane_A": [[4.874, 0.0], [0.0, 5.383]], "symbols": "O Si O O O Si Si O O O Si O O O Si Si O O O Si O O O Si Si O O O Si O O O Si Si O O O Si O O O Si Si O O Ir Ir Ir Ir Ir Ir Ir Ir Ir Ir Ir Ir Ir Ir Ir Ir Ir Ir Ir Ir", "positions_A": "3.59 4.99 36.46; 4.42 3.92 35.79; 4.05 2.37 35.62; 0.89 4.21 34.94; 1.99 1.19 34.38; 3.48 1.76 34.23; 1.03 5.40 33.85; 4.44 0.64 33.58; 3.45 3.04 33.22; 1.59 4.77 32.47; 2.56 3.58 31.98; 1.68 2.35 31.42; 3.53 4.16 30.83; 4.52 1.16 30.24; 1.13 1.75 30.02; 3.56 -0.04 29.72; 2.09 0.57 29.49; 1.11 2.95 28.94; 4.11 4.74 28.33; 0.17 3.55 27.77; 4.11 2.35 27.21; 1.10 4.15 26.60; 2.09 1.15 26.04; 3.57 1.75 25.81; 1.13 -0.04 25.51; 4.52 0.56 25.28; 3.54 2.95 24.72; 1.67 4.74 24.11; 2.61 3.55 23.55; 1.68 2.36 22.99; 3.55 4.15 22.39; 4.54 1.14 21.81; 1.14 1.76 21.59; 3.57 -0.04 21.29; 2.10 0.57 21.06; 1.13 2.96 20.50; 4.09 4.71 19.90; 0.13 3.50 19.35; 4.06 2.22 18.97; 1.01 4.09 18.12; 1.98 1.10 17.62; 3.46 1.77 17.53; 1.07 5.25 16.98; 4.39 0.56 16.87; 3.60 3.10 16.65; 0.60 3.26 6.00; 3.87 3.27 8.14; 4.72 4.61 10.33; 0.63 3.27 12.55; 3.88 3.24 14.69; 0.60 0.57 6.00; 3.87 0.57 8.14; 4.69 1.92 10.33; 0.66 0.58 12.52; 3.94 0.55 14.69; 3.04 4.61 6.00; 1.43 4.61 8.14; 2.26 0.58 10.33; 3.10 4.61 12.54; 1.47 4.64 14.75; 3.04 1.92 6.00; 1.43 1.92 8.14; 2.27 3.27 10.32; 3.10 1.92 12.53; 1.48 1.94 14.63"}, "run_times": ["structure search with the learned potential PET-MAD and D3 (65 atoms): 187 s on 16 vCPUs (AMD EPYC).", "r²SCAN+rVV10 relaxation of the stack in our DFT code (65 atoms): 265 s on 16 vCPUs (AMD EPYC).", "r²SCAN+rVV10 gating of the stack with frozen ions in our DFT code (65 atoms): 243 s on 16 vCPUs (AMD EPYC).", "r²SCAN+rVV10 gating of the stack with relaxed ions in our DFT code (65 atoms): 951 s on 16 vCPUs (AMD EPYC).", "r²SCAN+rVV10 dielectric response of the bulk crystal in our DFT code (9 atoms): 28 s on 16 vCPUs (AMD EPYC)."]}